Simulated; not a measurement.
{"material": "amorphous Al₀.₈Ta₀.₂O₁.₀₃N₀.₄₄ on 4H-SiC", "family": "amorphous insulators on GaN and silicon carbide", "design": {"channel": "4H-SiC", "host": "Al", "guest": "Ta", "share": 0.2, "nitrogen": 0.3}, "what": "one cell of amorphous Al₀.₈Ta₀.₂O₁.₀₃N₀.₄₄", "formula": "Al40Ta10N22O52", "method": "Quenched from the melt with the learned potential PET-MAD, which also gave the vibrations, and relaxed with its cell in r²SCAN (our DFT code). The gap with vibrations is from one snapshot, so its difference from the gap at rest is noisy. A gap is at Γ. It passes over one filled level for every 20 anions, and up to as many empty ones that are spread over fewer than ten atoms. The optical permittivity is from r²SCAN in VASP.", "check_against_measurements": {"summary": "Barriers for holes were compared with 18 photoemission values from three groups, mostly of simple oxides on GaN. A change of insulator within one group's values was 0.63 eV off, against 1.03 eV for predicting no change, but among the metal oxides alone it was hardly better than predicting no change. Barriers for electrons failed the same check (1.6 eV off, no better than no change), and oxynitrides, the interface's own dipole and the other properties are unchecked.", "properties": {"barrier for holes": {"bar": "missed, with an error in a change of 0.63 eV, where 0.5 was allowed and predicting no change gives 1.03", "least_change_taken_as_resolved": "0.65 eV"}}, "failed": {"barrier for electrons": "an error in a change of 1.63 eV, against a bar of 0.50 and 1.60 for predicting no change"}}, "known_limit": "Against 12 measured cases on GaN and SiC, ten of this method's conduction edges were within about 0.8 eV, as often high as low. MgO's was about 3 eV too low, and that of an oxide of Al and Ti 1.5 eV too high. So a change in the barrier for electrons between insulators was no better than predicting none.", "caveats": ["By our own rule, a cell is partly crystallised if its cations' strongest Bragg peak is over half a perfect crystal's. Glassy ones have 0.15 to 0.4 of it, and some lie between.", "The hybrid's gaps of these glasses can miss those of real films by about 2 eV either way. Silica's is 9.9 eV against a measured 8.9 (Afanas'ev and Stesmans, 2000), and MgO's barriers on GaN are 2.3 eV for holes and 0.1 for electrons, against a measured 1.2 and 2.8 (Supardan and colleagues, 2019)."], "quench_ps": 14.4, "partly_crystallised": false, "gap_ev": {"r2scan": 3.679, "hse06": 4.568, "dielectric_dependent_pbe0": 5.561, "dielectric_dependent_pbe0_with_vibrations": 5.461}, "cations": {"Al": {"anions_around": 4.325, "median_bond_angstrom": 1.837}, "Ta": {"anions_around": 5.7, "median_bond_angstrom": 2.007}}, "largest_force_left_ev_angstrom": 0.047, "structure_from_learned_potential": {"lattice_angstrom": [[11.48, 0.0, 0.0], [0.0, 11.48, 0.0], [0.0, 0.0, 11.48]], "sites_fractional": [["O", 0.8173, 0.0434, 0.4843], ["O", 0.1787, 0.2798, 0.0262], ["O", 0.8383, 0.651, 0.9176], ["N", 0.9052, 0.2426, 0.3573], ["Al", 0.5115, 0.3859, 0.7258], ["N", 0.1136, 0.509, 0.8346], ["Al", 0.0052, 0.0154, 0.0312], ["O", 0.8001, 0.6486, 0.6906], ["Al", 0.6093, 0.7882, 0.9037], ["O", 0.5092, 0.3457, 0.5752], ["O", 0.5832, 0.7932, 0.0545], ["O", 0.0241, 0.7174, 0.9954], ["Al", 0.7502, 0.5342, 0.8384], ["N", 0.2377, 0.887, 0.3531], ["Al", 0.0682, 0.7605, 0.1332], ["O", 0.9603, 0.3852, 0.5987], ["Al", 0.8907, 0.7963, 0.8894], ["Al", 0.0071, 0.3909, 0.7636], ["Al", 0.9628, 0.1007, 0.4255], ["Al", 0.258, 0.7373, 0.3173], ["Ta", 0.7435, 0.0346, 0.8963], ["Ta", 0.4948, 0.3558, 0.2489], ["Al", 0.2567, 0.8523, 0.6092], ["Al", 0.0292, 0.5282, 0.2245], ["O", 0.2804, 0.8973, 0.7564], ["Al", 0.3762, 0.1039, 0.2387], ["Ta", 0.8543, 0.1773, 0.2126], ["O", 0.3153, 0.1914, 0.6195], ["Al", 0.5787, 0.6244, 0.0663], ["O", 0.7366, 0.2668, 0.5572], ["O", 0.5068, 0.2689, 0.8157], ["Al", 0.57, 0.0687, 0.1203], ["O", 0.4222, 0.6606, 0.0747], ["N", 0.9922, 0.1466, 0.1286], ["Ta", 0.1029, 0.4287, 0.9965], ["O", 0.8694, 0.4634, 0.7658], ["Al", 0.0084, 0.7481, 0.6303], ["Al", 0.421, 0.6009, 0.3604], ["O", 0.1425, 0.2915, 0.2887], ["N", 0.2559, 0.598, 0.4031], ["O", 0.4085, 0.5181, 0.7604], ["O", 0.211, 0.9991, 0.5921], ["Al", 0.2607, 0.0291, 0.9914], ["Al", 0.1557, 0.9765, 0.2441], ["N", 0.4657, 0.9678, 0.1994], ["O", 0.3344, 0.1048, 0.8742], ["O", 0.9556, 0.6764, 0.2074], ["N", 0.243, 0.0822, 0.1529], ["O", 0.1715, 0.4841, 0.1781], ["O", 0.5659, 0.4555, 0.1168], ["N", 0.1807, 0.3965, 0.51], ["Al", 0.226, 0.0251, 0.4441], ["Ta", 0.7506, 0.8048, 0.6636], ["O", 0.6251, 0.4912, 0.742], ["O", 0.4831, 0.2011, 0.1687], ["N", 0.7335, 0.0989, 0.7508], ["O", 0.6047, 0.9176, 0.3966], ["O", 0.7754, 0.8373, 0.2172], ["N", 0.9926, 0.3172, 0.9108], ["Ta", 0.443, 0.9086, 0.3657], ["N", 0.0222, 0.4968, 0.3756], ["Al", 0.7919, 0.6931, 0.2618], ["Al", 0.7177, 0.4459, 0.1056], ["Ta", 0.2498, 0.4121, 0.3432], ["O", 0.2039, 0.7033, 0.1733], ["Al", 0.1256, 0.5651, 0.4976], ["O", 0.2745, 0.4962, 0.9898], ["N", 0.3699, 0.0754, 0.3977], ["Al", 0.309, 0.0544, 0.7172], ["O", 0.1542, 0.7462, 0.5831], ["O", 0.6036, 0.6993, 0.6198], ["N", 0.5863, 0.0499, 0.9604], ["O", 0.7428, 0.4943, 0.5251], ["N", 0.7425, 0.8493, 0.8287], ["N", 0.7396, 0.601, 0.1401], ["O", 0.0068, 0.7661, 0.7839], ["Ta", 0.7477, 0.9594, 0.3161], ["O", 0.1006, 0.0592, 0.3623], ["Al", 0.4272, 0.2113, 0.5046], ["Al", 0.6584, 0.621, 0.4935], ["Al", 0.5008, 0.8865, 0.6668], ["Al", 0.4409, 0.8193, 0.1208], ["O", 0.1283, 0.2743, 0.7477], ["N", 0.9701, 0.4838, 0.0827], ["O", 0.3372, 0.885, 0.0039], ["Al", 0.8828, 0.6128, 0.0569], ["Al", 0.0938, 0.6693, 0.8632], ["O", 0.6236, 0.3506, 0.3441], ["Al", 0.3035, 0.5695, 0.1242], ["O", 0.89, 0.934, 0.9662], ["N", 0.1159, 0.0513, 0.9263], ["Al", 0.1792, 0.2617, 0.6038], ["O", 0.2474, 0.6923, 0.8592], ["O", 0.0619, 0.1899, 0.526], ["O", 0.7523, 0.7002, 0.406], ["Al", 0.8652, 0.5184, 0.6199], ["Al", 0.2812, 0.5401, 0.8436], ["O", 0.7528, 0.4256, 0.9553], ["Al", 0.8515, 0.3079, 0.9806], ["O", 0.7976, 0.3196, 0.1377], ["N", 0.4869, 0.7812, 0.7976], ["Ta", 0.7022, 0.1133, 0.5865], ["O", 0.4024, 0.8565, 0.5468], ["O", 0.8938, 0.8436, 0.5963], ["Ta", 0.0097, 0.3446, 0.4454], ["O", 0.6429, 0.9213, 0.6142], ["Al", 0.4908, 0.1237, 0.8467], ["O", 0.6154, 0.6266, 0.9066], ["O", 0.9956, 0.6033, 0.5825], ["O", 0.8125, 0.1599, 0.9775], ["Al", 0.5344, 0.6229, 0.7537], ["N", 0.381, 0.3061, 0.3703], ["N", 0.4223, 0.7503, 0.2935], ["Al", 0.1075, 0.2033, 0.8895], ["Al", 0.3443, 0.8129, 0.8656], ["O", 0.4647, 0.028, 0.7213], ["O", 0.9028, 0.0183, 0.2999], ["O", 0.0641, 0.9099, 0.14], ["Al", 0.6443, 0.3761, 0.4983], ["O", 0.538, 0.5533, 0.4371], ["N", 0.3831, 0.4898, 0.2441], ["N", 0.7037, 0.0791, 0.2108], ["O", 0.5544, 0.1266, 0.5258], ["Al", 0.1384, 0.2055, 0.1589]]}, "structure_after_r2scan": {"lattice_angstrom": [[11.51, -0.048, 0.088], [-0.048, 11.552, -0.099], [0.088, -0.099, 11.315]], "sites_fractional": [["O", 0.8161, 0.0409, 0.4846], ["O", 0.1758, 0.2803, 0.0244], ["O", 0.836, 0.652, 0.919], ["N", 0.9043, 0.2427, 0.3564], ["Al", 0.5118, 0.3852, 0.7278], ["N", 0.1103, 0.5103, 0.8315], ["Al", 0.0068, 0.013, 0.0285], ["O", 0.7973, 0.6454, 0.6921], ["Al", 0.6087, 0.7885, 0.9036], ["O", 0.5144, 0.3435, 0.575], ["O", 0.5829, 0.7937, 0.0572], ["O", 0.0201, 0.7194, 0.9966], ["Al", 0.7484, 0.5353, 0.8391], ["N", 0.2369, 0.8893, 0.3523], ["Al", 0.0673, 0.7621, 0.1353], ["O", 0.9618, 0.3857, 0.5973], ["Al", 0.8865, 0.7959, 0.8885], ["Al", 0.0044, 0.3906, 0.7624], ["Al", 0.9608, 0.1031, 0.4236], ["Al", 0.2548, 0.7386, 0.3191], ["Ta", 0.7427, 0.032, 0.8989], ["Ta", 0.4994, 0.3577, 0.2537], ["Al", 0.2555, 0.8549, 0.6102], ["Al", 0.0371, 0.5368, 0.2262], ["O", 0.2856, 0.8987, 0.758], ["Al", 0.3754, 0.1078, 0.2393], ["Ta", 0.8536, 0.1774, 0.2068], ["O", 0.3164, 0.1939, 0.6205], ["Al", 0.5804, 0.6265, 0.0688], ["O", 0.7428, 0.258, 0.568], ["O", 0.5099, 0.2683, 0.8164], ["Al", 0.5692, 0.0695, 0.1206], ["O", 0.4223, 0.6582, 0.0727], ["N", 0.9935, 0.146, 0.1256], ["Ta", 0.1012, 0.4294, 0.9954], ["O", 0.8674, 0.4626, 0.7662], ["Al", 0.0075, 0.7495, 0.6283], ["Al", 0.4199, 0.6061, 0.3557], ["O", 0.143, 0.2895, 0.2932], ["N", 0.2575, 0.6003, 0.4051], ["O", 0.4081, 0.516, 0.7586], ["O", 0.211, 0.0007, 0.5964], ["Al", 0.2603, 0.0296, 0.9896], ["Al", 0.1581, 0.9772, 0.2425], ["N", 0.4629, 0.9709, 0.1979], ["O", 0.3381, 0.1055, 0.876], ["O", 0.9567, 0.681, 0.2158], ["N", 0.2437, 0.0847, 0.1522], ["O", 0.1748, 0.4778, 0.179], ["O", 0.569, 0.4573, 0.1221], ["N", 0.1848, 0.401, 0.5137], ["Al", 0.2215, 0.0269, 0.4466], ["Ta", 0.748, 0.798, 0.6565], ["O", 0.6247, 0.4891, 0.7436], ["O", 0.4851, 0.2034, 0.1707], ["N", 0.7314, 0.096, 0.7545], ["O", 0.6016, 0.9183, 0.3936], ["O", 0.7767, 0.8361, 0.2202], ["N", 0.9886, 0.3175, 0.9119], ["Ta", 0.44, 0.9126, 0.3638], ["N", 0.0283, 0.4966, 0.3764], ["Al", 0.7956, 0.6955, 0.2683], ["Al", 0.7206, 0.4492, 0.112], ["Ta", 0.2517, 0.4138, 0.3439], ["O", 0.1973, 0.6967, 0.1755], ["Al", 0.1272, 0.5641, 0.5001], ["O", 0.2722, 0.4957, 0.9849], ["N", 0.3663, 0.0772, 0.3991], ["Al", 0.3105, 0.0571, 0.7186], ["O", 0.1531, 0.75, 0.5815], ["O", 0.6022, 0.6902, 0.6171], ["N", 0.5843, 0.0478, 0.9589], ["O", 0.7438, 0.487, 0.5227], ["N", 0.7419, 0.8472, 0.8252], ["N", 0.7411, 0.6042, 0.1447], ["O", 0.005, 0.7669, 0.7837], ["Ta", 0.7467, 0.9622, 0.3152], ["O", 0.0972, 0.0558, 0.363], ["Al", 0.4282, 0.2108, 0.5031], ["Al", 0.6584, 0.6109, 0.4902], ["Al", 0.4978, 0.8864, 0.668], ["Al", 0.4384, 0.8186, 0.1212], ["O", 0.1271, 0.2761, 0.7486], ["N", 0.9755, 0.4933, 0.084], ["O", 0.3338, 0.8836, 0.0056], ["Al", 0.884, 0.6172, 0.0581], ["Al", 0.0905, 0.6699, 0.8614], ["O", 0.6283, 0.3416, 0.3474], ["Al", 0.3053, 0.5645, 0.1224], ["O", 0.8888, 0.9335, 0.9673], ["N", 0.1173, 0.0524, 0.9224], ["Al", 0.1815, 0.265, 0.6036], ["O", 0.2447, 0.6917, 0.8557], ["O", 0.0646, 0.1927, 0.5239], ["O", 0.7569, 0.6992, 0.416], ["Al", 0.8661, 0.5163, 0.6194], ["Al", 0.2772, 0.5402, 0.8382], ["O", 0.7518, 0.4284, 0.9581], ["Al", 0.8451, 0.3081, 0.9778], ["O", 0.8018, 0.3244, 0.1401], ["N", 0.4871, 0.78, 0.7972], ["Ta", 0.6983, 0.1062, 0.5886], ["O", 0.4009, 0.8564, 0.5465], ["O", 0.8925, 0.8399, 0.5921], ["Ta", 0.0133, 0.3436, 0.4398], ["O", 0.6411, 0.9166, 0.614], ["Al", 0.4935, 0.1243, 0.8466], ["O", 0.6151, 0.6279, 0.9066], ["O", 0.9959, 0.6035, 0.5846], ["O", 0.8095, 0.1601, 0.9834], ["Al", 0.5349, 0.6205, 0.7536], ["N", 0.3818, 0.3082, 0.3721], ["N", 0.4175, 0.754, 0.2887], ["Al", 0.104, 0.2039, 0.89], ["Al", 0.3432, 0.8105, 0.8656], ["O", 0.467, 0.031, 0.717], ["O", 0.9004, 0.023, 0.2951], ["O", 0.0672, 0.9107, 0.1378], ["Al", 0.654, 0.3613, 0.5029], ["O", 0.541, 0.555, 0.4183], ["N", 0.3834, 0.4894, 0.2433], ["N", 0.7032, 0.0782, 0.2075], ["O", 0.5575, 0.1291, 0.5169], ["Al", 0.1382, 0.2056, 0.1581]]}, "run_times": ["r²SCAN and HSE06 on the channel's crystal in our DFT code (8 atoms): 8 s on 16 vCPUs (Intel Xeon).", "melt, quench and vibrations of the glass with PET-MAD, 6 runs (124 atoms): 1,447 to 2,969 s each on 4 vCPUs (AMD EPYC, Intel Xeon).", "r²SCAN relaxation of the glass in our DFT code, 6 runs (124 atoms): 141 to 266 s each on 16 vCPUs (AMD EPYC, Intel Xeon).", "levels of the glass in our DFT code, once with HSE06 and twice with dielectric-dependent PBE0, 6 runs (124 atoms): 169 to 271 s each on 16 vCPUs (AMD EPYC).", "melt and quench of the insulator on the channel with PET-MAD, 10 runs (290 atoms): 763 to 2,553 s each on 16 vCPUs (AMD EPYC, Intel Xeon).", "r²SCAN relaxation of the stack in our DFT code, 10 runs (386 atoms): 167 to 504 s each on 16 vCPUs (AMD EPYC, Intel Xeon)."]}